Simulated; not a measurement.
{"formula": "Ca3NiAl3Sn2", "space_group": "P-62m", "property": "relaxed structure and formation energy", "method": {"name": "r²SCAN", "program": "dft", "known_error": "On alloys and other crystals with few anions or none in our tests, it missed measured formation enthalpies by 0.05 eV per atom and volumes by 1.5% on average. Its competing phases and elements may have used any of our builds. Put on one zero, their energies agreed within 0.13 meV per atom in nine of ten, but about one magnetic run in fifty ended in another state."}, "notes": ["The values with spin–orbit coupling rest on a further run, with no atom moved. All the others leave it out.", "The hull is built from a list of measured and predicted phases of these elements, in the same method. Most of those were relaxed by a learned potential and then loosely by DFT, which in a few left the potential's cell as it was.", "In our tests the cohesive energies of 22 transition metals missed by 0.4 eV per atom on average, and a compound carries its elements' errors in proportion.", "The states at the Fermi level are averaged over about 0.1 eV.", "The formation energy is relative to fcc Ca, ferromagnetic fcc Ni, fcc Al and grey Sn.", "Our list of phases has no other structure of this formula, so none was compared.", "r²SCAN puts grey tin, the reference for Sn, about 0.1 eV per atom too far below white tin, the metal (against the real difference in Mehl et al., arXiv:2010.07168). So a metal's formation energy can be about 0.1 eV too high for each Sn atom, as our fit to measured intermetallics also finds, with a wide scatter. That changes its energy above the hull only where elemental Sn is a competing phase."], "values": {"formation_energy_eV_per_atom": -0.492, "energy_above_hull_meV_per_atom": 131, "cohesive_energy_eV_per_atom": 3.63, "band_gap_eV": 0.0, "states_at_fermi_level_per_eV_per_atom": 0.32, "unenhanced_sommerfeld_coefficient_mJ_per_K2_per_mol_of_atoms": 0.76, "density_g_per_cm3": 4.13, "volume_Å3_per_atom": 22.2, "magnetic_order": "none", "formation_energy_with_spin_orbit_eV_per_atom": -0.494, "band_gap_with_spin_orbit_eV": 0.0, "states_at_fermi_level_with_spin_orbit_per_eV_per_atom": 0.33, "dimensions_of_bonding": 3, "is_polar": false, "nearest_neighbours_Å": {"Ni–Al": 2.72, "Ca–Ni": 2.9, "Al–Sn": 2.91}, "neighbours": {"Ca": "1 Ni at 2.90 Å, 4 Sn at 3.12 Å and 6 Al (4 at 3.35 and 2 at 3.53 Å)", "Ni": "6 Al at 2.72 Å and 3 Ca at 2.90 Å", "Al": "2 Ni at 2.72 Å, 2 Al at 2.72 Å, 2 Sn at 2.91 Å and 6 Ca (4 at 3.35 and 2 at 3.53 Å)", "Sn": "3 Al at 2.91 Å and 6 Ca at 3.12 Å"}, "shortest_distances_of_other_pairs_Å": {"Ca–Ca": 3.81}, "lowest_mixture_of_other_formulas": [{"formula": "CaSn", "space_group": "Cmcm", "share_of_atoms": 0.389, "formation_energy_eV_per_atom": -0.75, "structure_is_from": "the Materials Project"}, {"formula": "Ni2Al3", "space_group": "P-3m1", "share_of_atoms": 0.278, "formation_energy_eV_per_atom": -0.64, "structure_is_from": "the Materials Project"}, {"formula": "CaAl2", "space_group": "Fd-3m", "share_of_atoms": 0.25, "formation_energy_eV_per_atom": -0.363, "structure_is_from": "the Materials Project"}, {"formula": "Ca2Sn", "space_group": "Pnma", "share_of_atoms": 0.083, "formation_energy_eV_per_atom": -0.766, "structure_is_from": "the Materials Project"}], "energy_above_that_mixture_meV_per_atom": 131}, "structure": {"cell": {"a": 7.217, "c": 4.429}, "sites": [["Ca", "3f", 0.4014, 0, 0], ["Ni", "1a", 0, 0, 0], ["Al", "3g", 0.7823, 0, 0.5], ["Sn", "2d", "1/3", "2/3", 0.5]], "relaxed_in": "r²SCAN", "before_relaxation": {"source": "a guess, made by putting other elements into a known structure and scaling its cell", "space_group": "P-62m", "cell": {"a": 7.275, "c": 4.357}, "sites": [["Ca", "3f", 0.415, 0, 0], ["Ni", "1a", 0, 0, 0], ["Al", "3g", 0.7548, 0, 0.5], ["Sn", "2d", "1/3", "2/3", 0.5]]}}, "notes_on_the_results": {"notes": ["DFT reaches this structure both by itself and after a learned potential has taken the relaxation's first steps. No distortion of lower symmetry was looked for, except any that an order of spins or orbitals brings, so the crystal may be unstable against one.", "No moments survive from a start with parallel spins."]}, "run_times": {"relaxation_and_ground_state": ["The learned potential PET-OMat, first guess at the structure, which DFT may not use (9 atoms): 10 s on 4 vCPUs (AMD EPYC).", "r²SCAN single point, 5 runs (9 atoms): from 10 s (200 k-points, light settings) to 21 s (96 k-points, spin-polarised) on 4 vCPUs (AMD EPYC), summing to 83 s.", "r²SCAN relaxation, 2 runs (9 atoms): 17 s (96 k-points, 6 steps) and 20 s (225 k-points, 5 steps) on 4 vCPUs (AMD EPYC).", "r²SCAN relaxation (9 atoms, 539 k-points, 5 steps): 11 s on 16 vCPUs (AMD EPYC).", "r²SCAN single point with band energies (9 atoms, 324 k-points, bands at 116 k-points): 11 s on 16 vCPUs (AMD EPYC).", "r²SCAN single point with density of states (9 atoms, 112 k-points, 896-point k-mesh for the density of states): 23 s on 4 vCPUs (AMD EPYC).", "r²SCAN+SOC single point with density of states (9 atoms, 112 k-points, 896-point k-mesh for the density of states): 23 s on 16 vCPUs (AMD EPYC).", "Together these used 22 vCPU-minutes."]}}